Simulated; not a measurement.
{"formula": "Ag2WO4", "space_group": "Pnnm", "property": "an insulator's quasiparticle gap, as photoemission measures it", "method": {"name": "G₀W₀, starting from the crystal as relaxed in r²SCAN", "program": "dft", "settings": {"start": "HSE06"}, "as_run": ["G₀W₀ from HSE06, by the DFT code, on the structure that r²SCAN relaxed in the DFT code, with the screening's full dependence on frequency and without spin–orbit coupling or phonons."], "by_quantity": ["band gap, least direct gap: G₀W₀ from HSE06"], "in_general": "One step of many-body perturbation theory corrects a starting functional's band edges for screened exchange and correlation. Excitons, phonons and spin–orbit coupling, which usually lower absorption edges, are left out. Started from r²SCAN it averaged 0.1 eV above 24 simple solids' measured gaps, and started from HSE06 0.3, scattering by 0.2. Those tests extrapolated the basis, where this calculation takes the DFT code's correction for it, and their errors needn't hold where compact d or f levels form a band edge. The DFT code calculates the quasiparticle levels. Our own scripts extrapolate them in k-points, apply the DFT code's correction for the incomplete basis, interpolate the corrections onto the crystal's denser bands, and for heavy atoms may estimate spin–orbit coupling from its effect in r²SCAN."}, "notes": ["G₀W₀ from HSE06, by the DFT code, on the structure that r²SCAN relaxed in the DFT code, with the screening's full dependence on frequency and without spin–orbit coupling or phonons."], "caution": "Some of these results are doubtful; see the notes after them.", "values": {"band_gap_by_G₀W₀_from_HSE06_in_eV": 3.73, "least_direct_gap_by_G₀W₀_from_HSE06_in_eV": 3.75, "excess_of_the_least_direct_gap_over_the_band_gap_by_G₀W₀_from_HSE06_in_eV": 0.02}, "structure": {"cell": {"a": 6.169, "b": 10.136, "c": 12.125}, "sites": [["Ag", "2a", 0, 0, 0], ["Ag", "2c", 0, 0.5, 0], ["Ag", "4e", 0, 0, 0.2818], ["Ag", "8h", 0.0117, 0.2456, 0.1491], ["W", "4f", 0, 0.5, 0.3558], ["W", "4g", 0.4858, 0.7262, 0], ["O", "4g", 0.2961, 0.3896, 0], ["O", "4g", 0.3391, 0.916, 0], ["O", "8h", 0.1655, 0.6535, 0.3896], ["O", "8h", 0.1823, 0.1748, 0.3867], ["O", "8h", 0.1857, 0.4228, 0.2637]], "relaxed_in": "r²SCAN", "starting_structure": "a calculated one from the Materials Project"}, "notes_on_the_results": {"notes": ["Band gap by G₀W₀: 3.73 eV, indirect, from Γ to the zone-boundary point k = (0, 0.5, 0). The least direct gap is 3.75 eV, at the zone-boundary point k = (0, 0.5, 0). Other k-points, in another valley or along a flat band, lie so near an edge in energy that whether the gap is direct is too close to tell. Taken at face value, the valence band is about as high at a point near k = (0.06, 0.39, 0.11) as at Γ, and the conduction band is 0.01 eV higher at the zone-boundary point k = (0, 0.5, 0.5) than at the zone-boundary point k = (0, 0.5, 0). Here k is in the reciprocal axes of the conventional cell.", "In HSE06, G₀W₀'s two edge states lie 2.91 eV apart. With bare exact exchange in place of HSE06's exchange and correlation they would lie 11.0 eV apart, so screening takes back 7.2 eV. The quasiparticles' weights Z are 0.78 at the top and 0.83 at the bottom.", "Convergence: 8 k-points, with the screening and the empty bands cut off at 100 eV, give an unconverged 3.20 eV between the final edge states. Extrapolating the mesh, from 4 and 8 points, changes that by −0.01 eV. The DFT code's own correction for the incomplete basis, taken from two further runs on that finer mesh, one without it and one with it and with the program's own choice of bands and screening cutoff, changes those states' separation by +0.54 eV. The numerical error is about ±0.25 eV, mostly from the basis. That error's share from the basis isn't measured for this crystal, but is taken as 40% of the correction, and at least 0.25 eV.", "The compact d levels of Ag converge very slowly with the basis in GW, so where they form a band edge, the gap rests on the DFT code's correction for that basis, and may be off by a few tenths of an eV. Spin–orbit coupling narrows r²SCAN's gap by 0.05 eV."], "on_the_method": {"caveats": ["The compact d levels of Ag converge very slowly with the basis in GW, so where they form a band edge, the gap rests on the DFT code's correction for that basis, and may be off by a few tenths of an eV.", "The numerical error is about ±0.25 eV, mostly from the basis. That error's share from the basis isn't measured for this crystal, but is taken as 40% of the correction, and at least 0.25 eV."], "uncertainty_of_the_calculation": {"band gap": "0.25 eV"}}}, "run_times": {"this_calculation": ["G₀W₀@HSE06 quasiparticle energies with their ground state (56 atoms, 4 k-points, 2,026 bands, 100 eV screening cutoff): 2.1 min on 16 vCPUs (AMD EPYC).", "G₀W₀@HSE06 quasiparticle energies with their ground state (56 atoms, 8 k-points, 2,026 bands, 100 eV screening cutoff): 3.9 min on 60 vCPUs (Intel Xeon).", "G₀W₀@HSE06 quasiparticle energies without the basis correction, with their ground state (56 atoms, 8 k-points, 2,026 bands, 100 eV screening cutoff): 11 min on 16 vCPUs (Intel Xeon).", "G₀W₀@HSE06 quasiparticle energies with the basis correction, with their ground state (56 atoms, 8 k-points, 1,327 bands, 101 eV screening cutoff): 14 min on 16 vCPUs (Intel Xeon).", "r²SCAN single point with band energies (56 atoms, 12 k-points, bands at 1 k-point): 44 s on 4 vCPUs (Intel Xeon).", "r²SCAN single point with band energies (56 atoms, 12 k-points, bands at 2 k-points): 10 s on 16 vCPUs (AMD EPYC).", "r²SCAN+SOC single point with band energies (56 atoms, 12 k-points, with a search for the band edges over many further k-points): 2.5 min on 16 vCPUs (AMD EPYC).", "Together these used 12 vCPU-hours."]}}